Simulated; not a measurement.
{"formula": "Tl2AgAlF6", "space_group": "Fm-3m", "property": "spin–orbit splittings at the band edges", "method": {"name": "r²SCAN with spin–orbit coupling", "program": "dft", "known_error": "In our tests on 11 semiconductors with no atom heavier than tellurium, r²SCAN's split-off energies were typically 5% under the measured ones (in Carrier and Wei, arXiv:cond-mat/0403409), while its gaps are usually too narrow, and its spin splittings have had only one test against measurement (Sakano et al., arXiv:1205.3005)."}, "notes": ["The bands, and so the gap, were made self-consistent with spin–orbit coupling, with no atom moved.", "The crystal has an inversion, which with time reversal keeps every level twofold, so no band's spins are split.", "The remaining notes are on the crystal's structure and ground state.", "r²SCAN puts Cu's and Ag's filled d levels too high, so such a compound's gap is typically 1 to 2 eV too narrow, and can close.", "With spin–orbit coupling a gap in r²SCAN is usually too narrow, so it needn't be nearer the real one than the gap without."], "structure": {"cell": {"a": 8.486}, "sites": [["Tl", "8c", 0.25, 0.25, 0.25], ["Ag", "4a", 0, 0, 0], ["Al", "4b", 0.5, 0.5, 0.5], ["F", "24e", 0.2861, 0, 0]], "relaxed_in": "r²SCAN", "starting_structure": "a calculated one from the Open Quantum Materials Database"}, "values": {"r²SCAN_gap_without_the_coupling_eV": 3.51, "r²SCAN_gap_with_the_coupling_eV": 3.3, "valence_top_at": "X", "conduction_bottom_at": "X", "valence_spin_splitting_meV": 0, "valence_spin_splitting_coefficient_α_eV_Å": 0, "conduction_spin_splitting_meV": 0, "conduction_spin_splitting_coefficient_α_eV_Å": 0}, "ground_state": {"method": "r²SCAN", "program": "dft", "energy_above_hull_meV_per_atom": 0, "magnetic_order": "none"}, "notes_on_the_results": {"notes": ["Without the coupling, neither edge is a threefold level that lies clear of the other bands, so no split-off energy is given."]}, "run_times": {"this_property": ["r²SCAN+SOC single point with band energies (10 atoms, 4×4×4 k-mesh, with a search for the band edges over many further k-points): 7 s on 16 vCPUs (AMD EPYC)."]}}